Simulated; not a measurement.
{"formula": "CoSbO2Br", "space_group": "P2_1/m", "property": "relaxed structure and formation energy", "method": {"name": "r²SCAN+U+rVV10 (U = 2.3 eV on Co)", "program": "dft", "known_error": "On oxides and halides with a U in our tests, it missed measured formation enthalpies by 0.03 eV per atom and volumes by 2% on average. Its competing phases and elements may have used any of our builds. Put on one zero, their energies agreed within 0.13 meV per atom in nine of ten, but about one magnetic run in fifty ended in another state."}, "notes": ["A learned potential took the relaxation's first steps, and DFT finished it. No distortion of lower symmetry was looked for, except any that an order of spins or orbitals brings, so the crystal may be unstable against one.", "The values with spin–orbit coupling rest on a further run, with no atom moved and the spins started along c. All the others leave it out.", "The hull is built from a list of measured and predicted phases of these elements, in the same method. Most of those were relaxed by a learned potential and then loosely by DFT, which in a few left the potential's cell as it was.", "The energies of the metals with a U, and of O₂, F₂ and Cl₂, each have a shift that is fitted to measured formation enthalpies.", "A label such as O1 counts that element's sites, in the structure's order.", "Its gap is called direct or indirect in the zone of the magnetic cell, which is twice as large as the crystal's primitive cell and folds its bands.", "In our tests on oxides, the gap in r²SCAN with a U missed measured ones by 0.5 eV on average, and was about as often too wide as too narrow.", "r²SCAN+U+rVV10 can choose the wrong magnetic order, or give one to a crystal that really has none."], "caution": "Some of these results are doubtful; see the notes after them.", "structure": {"cell": {"a": 6.069, "b": 3.777, "c": 7.525, "beta": 76.47}, "sites": [["Co", "2e", 0.1572, 0.25, 0.0808], ["Sb", "2e", 0.1774, 0.25, 0.6032], ["O", "2e", -0.0095, 0.25, 0.8639], ["O", "2e", 0.9861, 0.25, 0.392], ["Br", "2e", 0.5306, 0.25, 0.182]], "relaxed_in": "r²SCAN+U+rVV10 (U = 2.3 eV on Co)", "before_relaxation": {"source": "a calculated one from the Alexandria database", "space_group": "P2_1/m", "cell": {"a": 6.627, "b": 4.007, "c": 7.317, "beta": 90.28}, "sites": [["Co", "2e", 0.0902, 0.25, 0.1271], ["Sb", "2e", 0.182, 0.25, 0.6138], ["O", "2e", 0.0221, 0.25, 0.856], ["O", "2e", 0.9572, 0.25, 0.3997], ["Br", "2e", 0.4432, 0.25, 0.2274]]}}, "values": {"formation_energy_eV_per_atom": -1.177, "energy_above_hull_meV_per_atom": 47, "band_gap_eV": 2.53, "gap_is_direct": false, "least_direct_gap_eV": 2.54, "density_g_per_cm3": 5.79, "volume_Å3_per_atom": 16.77, "magnetic_order": "antiferromagnetic", "kind_of_order_is_decided_in_this_method": true, "net_moment_μB_per_formula_unit": 0.0, "formation_energy_with_spin_orbit_eV_per_atom": -1.168, "band_gap_with_spin_orbit_eV": 2.49, "dimensions_of_bonding": 3, "is_polar": false, "nearest_neighbours_Å": {"Sb–O": 2.02, "Co–O": 2.09, "Co–Br": 2.55}, "neighbours": {"Co": "4 O (2 at 2.09, 1 at 2.11 and 1 at 2.33 Å) and 3 Br (1 at 2.55 and 2 at 3.05 Å)", "Sb": "4 O (1 at 2.02, 2 at 2.13 and 1 at 2.18 Å), 3 Br (2 at 3.26 and 1 at 3.39 Å) and 2 Co at 3.33 Å", "O1": "1 Sb at 2.02 Å and 3 Co (2 at 2.09 and 1 at 2.11 Å)", "O2": "3 Sb (2 at 2.13 and 1 at 2.18 Å) and 1 Co at 2.33 Å", "Br": "3 Co (1 at 2.55 and 2 at 3.05 Å) and 3 Sb (2 at 3.26 and 1 at 3.39 Å)"}, "shortest_distances_of_other_pairs_Å": {"Co–Co": 3.13, "Sb–Sb": 3.49}, "lowest_mixture_of_other_formulas": [{"formula": "CoSb2O3Br2", "space_group": "P-1", "share_of_atoms": 0.711, "formation_energy_eV_per_atom": -1.225, "structure_is_from": "the Materials Project"}, {"formula": "Co7Sb2O12", "space_group": "C2/c", "share_of_atoms": 0.233, "formation_energy_eV_per_atom": -1.414, "structure_is_from": "the Materials Project"}, {"formula": "CoBr2", "space_group": "P-3m1", "share_of_atoms": 0.033, "formation_energy_eV_per_atom": -0.679, "structure_is_from": "the Materials Project"}, {"formula": "Co", "share_of_atoms": 0.022}], "energy_above_that_mixture_meV_per_atom": 47}, "notes_on_the_results": {"notes": ["The crystal's relaxation moved far from the starting structure.", "Through its 4 O and 3 Br, Co shares a face with 1 Sb, edges with 6 Co and 3 Sb, and corners with 6 Sb. Through its 4 O and 3 Br, Sb shares a face with 1 Co, edges with 3 Co and 6 Sb, and corners with 6 Co.", "The strongest bonds, judged by their lengths, form layers, but the longer bonds between those, of which the shortest is Co–Br at 3.05 Å, add up to enough for the network to count as three-dimensional.", "The formation energy is relative to Co's fitted energy, rhombohedral Sb, O₂'s fitted energy and solid Br₂.", "The lowest calculated mixture of competing phases rests on the fitted energy of Co, with which that metal's compounds are usually off by 0.1 eV for each of its atoms, and seldom by over 0.3. Alloys and other metal-rich compounds of Co are left out in r²SCAN+U+rVV10, and one of them might lower the mixture.", "In its magnetic order, a distortion strains the crystal by up to 0.2%, which is averaged out in the structure that is given.", "Occupations of the d shells' natural orbitals, out of 1 for each spin, with U = 2.3 eV on Co: Co, majority 1.00 × 4, 0.99 and minority 1.00, 0.99, 0.12, 0.08, 0.07.", "The electrons with a U may settle in several states, and this is the lowest that a search found in this cell."]}, "run_times": {"relaxation_and_ground_state": ["The learned potential PET-OMat, first guess at the structure, which DFT may not use (10 atoms): 10 s on 4 vCPUs (AMD EPYC).", "r²SCAN+U+rVV10 single point, 17 runs: from 6 s (10 atoms, 36 k-points, light settings) to 53 s (10 atoms, 90 k-points, spin-polarised, light settings) on 4 vCPUs (Intel Xeon), summing to 7.1 min.", "r²SCAN+U+rVV10 single point, 9 runs (spin-polarised, light settings): from 8 s (20 atoms, 3×3×3 k-mesh) to 25 s (20 atoms, 48 k-points) on 16 vCPUs (Intel Xeon), summing to 2.1 min.", "r²SCAN+U+rVV10 search for the lowest filling of the orbitals, 2 runs (spin-polarised, light settings): 62 s (20 atoms, 8 k-points) and 4.4 min (10 atoms, 18 k-points) on 4 vCPUs (Intel Xeon).", "r²SCAN+U+rVV10 relaxation, 5 runs (spin-polarised): from 23 s (10 atoms, 60 k-points, 3 steps) to 69 s (20 atoms, 120 k-points, 2 steps) on 16 vCPUs (Intel Xeon), summing to 4.1 min.", "r²SCAN+U+rVV10 single point with band energies, 3 runs (20 atoms, spin-polarised): from 18 s (24 k-points, bands at 13 k-points) to 60 s (120 k-points, bands at 44 k-points) on 16 vCPUs (Intel Xeon), summing to 2.3 min.", "r²SCAN+U+rVV10+SOC single point with band energies (20 atoms, 24 k-points, bands at 13 k-points): 29 s on 16 vCPUs (Intel Xeon).", "Together these used 3.2 vCPU-hours."]}}